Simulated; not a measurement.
{"guest": "In", "face": "θ-CuAl₂(001)", "about": "In in place of Al, from the face inwards. That bears on whether it gathers at the face of a growing film of CuAl2, or is buried in it. The face was cut from the crystal with a = 6.04, c = 4.87 Å, with Al outermost.", "method": "Plane-wave PAW DFT in VASP 6.6.1, with its usual datasets at 450 eV. rev-vdW-DF2 made the structures, from the proposals of the learned potential PET-MAD. RPBE, BEEF-vdW and r²SCAN+rVV10 are single points on those, with all lengths scaled to each one's own lattice. The face is an ideal one, in a small cell with no other defect, and energies are electronic unless they say otherwise. The slab is Al48Cu20, 11.9 Å thick with its lowest 24 atoms held, in a cell of 0.73 nm² by 25.7 Å. Its k-mesh is 3×3 for structures and 4×4 shifted for energies, which are extrapolated from a Gaussian smearing of 0.2 eV, and have a dipole correction. The slab's runs have no spin, and each state was tested for a magnet from one start in rev-vdW-DF2. Against rev-vdW-DF2's, lengths are +1.1% in RPBE, +0.4% in BEEF-vdW, -1.1% in r²SCAN+rVV10. The guest is counted from InH3 less 3/2 H2, in the gas, and the atom that it replaces from solid Al, which needn't be in equilibrium with this compound.", "search": "One Al atom was replaced in each of 3 of its planes. At each site, PET-MAD relaxed 32 starts up to 1.5 Å off the site, and DFT the lowest one or two that stayed within 2.4 Å of it and left the other atoms on theirs. Any structure in which whole planes of the film had slid was set aside, even if lower, since these values are for the unfaulted film. The guest may be lower between the atoms, on top of the face, or where a neighbour has filled the site, none of which is sought here, and nor is any barrier.", "known_errors": ["Our check against measurements, mostly quoted ones, had only lone atoms in pure metals, with no halogen and only two on a lattice site. It added the interstitials' zero-point energies. For the deepest H's energy against the enthalpy of solution in the bulk, in 14 cases (H), rev-vdW-DF2 was off by a mean 0.11 eV (24% of their mean size), and by 21% in the changes between them, which met our mark. The first figure is 42% in RPBE, 52% in BEEF-vdW and 23% in r²SCAN+rVV10. For the face's state against the deepest, beside the enthalpy of segregation, in 15 cases (C, S, Si and H), rev-vdW-DF2 was off by a mean 0.29 eV (23% of their mean size), and by 56% in the changes between them, which missed our mark. The first figure is 25% in RPBE, 25% in BEEF-vdW and 30% in r²SCAN+rVV10. Those on a lattice site were off by 0.70 eV (50%) and 0.75 eV (79%), against measurements that we had marked beforehand as weak.", "In random samples, the differences between a case's states and tops moved by a mean 0.01 eV (1% of their mean size) and at most 0.10 eV, in 174 cases, with two more k-points each way in rev-vdW-DF2. Lone atoms' formation energies then moved by a mean 0.01 eV (1% of their mean size) and at most 0.14 eV, in 171 cases. The Bader charges' grid wasn't tested.", "Our DFT code, a second code with its own datasets, differed on the energies between states and tops by a mean 0.02 eV (1% of their mean size) and at most 0.14 eV, in 122 cases, and in r²SCAN+rVV10 by a mean 0.02 eV (1% of their mean size) and at most 0.15 eV, in 122 cases. It didn't repeat the formation energies.", "On lattice sites, a larger slab moved those differences in rev-vdW-DF2 by a mean 0.11 eV (13% of their mean size) and at most 0.53 eV, in 18 cases, and the formation energies by a mean 0.09 eV (5% of their mean size) and at most 0.59 eV, in 20 cases.", "Between the atoms, a larger slab moved those differences in rev-vdW-DF2 by a mean 0.08 eV (4% of their mean size) and at most 0.37 eV, in 9 cases, and the formation energies by a mean 0.05 eV (4% of their mean size) and at most 0.20 eV, in 9 cases.", "With three times the starts, on the same potential, 1 of 119 states and 1 of 15 tops were new or over 0.05 eV lower."], "sites": [{"site_under_the_outermost_atoms_Å": 0.0, "the_guest_lies": "in the site", "formation_energy_eV": {"rev-vdW-DF2": -2.19, "RPBE": -1.83, "BEEF-vdW": -2.16, "r²SCAN+rVV10": -2.14, "range": "0.36 eV, 17% of their mean size", "signs": "agree"}, "energy_over_that_at_4.7_Å_eV": {"rev-vdW-DF2": -0.74, "RPBE": -0.83, "BEEF-vdW": -0.88, "r²SCAN+rVV10": -0.79, "range": "0.14 eV, 17% of their mean size", "signs": "agree"}, "in_rev-vdW-DF2": {"move_off_the_site_Å": 0.53, "height_over_the_clean_face's_outermost_atoms_Å": 0.52, "nearest_neighbours_Å": {"Cu": [2.74, 2.74], "Al": [2.86, 3.15, 3.26, 3.26, 3.31, 3.32]}, "bader_charge_e": 0.05, "largest_move_of_a_film_atom_Å": 0.15, "it_and_its_neighbours_Å": "In 0.00 0.00 0.52; Cu -0.78 -2.16 -0.97; Cu -0.78 2.16 -0.96; Al 2.82 0.00 0.02; Al -1.50 0.00 -2.24; Al -2.93 -1.32 -0.01; Al -2.93 1.32 -0.01; Al 1.38 -2.96 -0.01; Al 1.37 2.98 -0.01"}}, {"site_under_the_outermost_atoms_Å": 2.3, "the_guest_lies": "in the site", "formation_energy_eV": {"rev-vdW-DF2": -1.4, "RPBE": -0.94, "BEEF-vdW": -1.21, "r²SCAN+rVV10": -1.28, "range": "0.46 eV, 38% of their mean size", "signs": "agree"}, "energy_over_that_at_4.7_Å_eV": {"rev-vdW-DF2": 0.05, "RPBE": 0.06, "BEEF-vdW": 0.06, "r²SCAN+rVV10": 0.07, "range": "0.02 eV, of values near zero", "signs": "agree"}, "in_rev-vdW-DF2": {"move_off_the_site_Å": 0.08, "height_over_the_clean_face's_outermost_atoms_Å": -2.29, "nearest_neighbours_Å": {"Cu": [2.65, 2.65, 2.74, 2.74], "Al": [2.76, 2.93, 2.97, 3.02, 3.02, 3.07, 3.07, 3.19, 3.19]}, "bader_charge_e": -0.2, "largest_move_of_a_film_atom_Å": 0.15, "it_and_its_neighbours_Å": "In 0.00 0.00 -2.29; Cu -0.90 -2.20 -3.45; Cu -0.90 2.20 -3.45; Cu -0.89 -2.17 -0.89; Cu -0.89 2.17 -0.89; Al 2.76 0.00 -2.26; Al -1.75 0.00 0.07; Al -1.69 0.00 -4.73; Al 1.27 1.34 0.09; Al 1.27 -1.34 0.10; Al 1.27 -1.38 -4.72; Al 1.27 1.38 -4.72; Al 1.27 -2.93 -2.26; Al 1.27 2.93 -2.26"}}, {"site_under_the_outermost_atoms_Å": 4.7, "the_guest_lies": "in the site", "formation_energy_eV": {"rev-vdW-DF2": -1.45, "RPBE": -1.0, "BEEF-vdW": -1.27, "r²SCAN+rVV10": -1.34, "range": "0.45 eV, 36% of their mean size", "signs": "agree"}, "in_rev-vdW-DF2": {"move_off_the_site_Å": 0.1, "height_over_the_clean_face's_outermost_atoms_Å": -4.66, "nearest_neighbours_Å": {"Cu": [2.67, 2.67, 2.68, 2.68], "Al": [2.8, 2.97, 2.98, 3.08, 3.08, 3.08, 3.08, 3.19, 3.19]}, "bader_charge_e": -0.13, "largest_move_of_a_film_atom_Å": 0.18, "it_and_its_neighbours_Å": "In 0.00 0.00 -4.66; Cu 0.90 2.19 -5.88; Cu 0.90 -2.19 -5.88; Cu 0.90 -2.19 -3.41; Cu 0.90 2.19 -3.40; Al -2.80 0.00 -4.67; Al 1.68 0.00 -2.21; Al 1.69 0.00 -7.12; Al -1.27 -1.37 -2.21; Al -1.27 -1.38 -7.11; Al -1.27 1.38 -7.11; Al -1.27 1.37 -2.21; Al -1.26 2.93 -4.67; Al -1.26 -2.93 -4.67"}}], "run_times": ["rev-vdW-DF2 single points on a crystal at several volumes in VASP, 2 runs (1 to 6 atoms): 364 to 532 s each on 16 vCPUs (AMD EPYC).", "RPBE single points on a crystal at several volumes in VASP, 2 runs (1 to 6 atoms): 19 to 125 s each on 16 vCPUs (AMD EPYC).", "BEEF-vdW single points on a crystal at several volumes in VASP, 2 runs (1 to 6 atoms): 347 to 625 s each on 16 vCPUs (AMD EPYC).", "r²SCAN+rVV10 single points on a crystal at several volumes in VASP, 2 runs (1 to 6 atoms): 100 to 693 s each on 16 vCPUs (AMD EPYC).", "a search with the learned potential PET-MAD, 4 runs (68 atoms): 63 to 85 s each on 16 vCPUs (AMD EPYC).", "rev-vdW-DF2 relaxation of a slab in VASP, with the learned potential PET-MAD choosing the steps, 7 runs (68 atoms): 619 to 927 s each on 16 vCPUs (AMD EPYC, Intel Xeon).", "rev-vdW-DF2 single point on a slab in VASP, with Bader's charges by critic2, 4 runs (68 atoms): 408 to 438 s each on 16 vCPUs (AMD EPYC, Intel Xeon).", "RPBE, BEEF-vdW and r²SCAN+rVV10 single points on a slab in VASP, 4 runs (68 atoms): 1,090 to 2,482 s each on 16 vCPUs (AMD EPYC, Intel Xeon).", "rev-vdW-DF2 test for spin in VASP, 4 runs (68 atoms): 1,562 to 6,696 s each on 16 vCPUs (AMD EPYC, Intel Xeon).", "rev-vdW-DF2 relaxation of a molecule, and its single points in four functionals, in VASP, 2 runs (2 to 4 atoms): 132 to 344 s each on 16 vCPUs (AMD EPYC)."]}